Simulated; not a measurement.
{"formula": "CsRbAuF6", "space_group": "Cm", "property": "refractive index and optical absorption", "method": {"name": "r²SCAN by independent particles, moved to HSE06's gap, without excitons, local fields, phonons or spin–orbit coupling", "program": "dft", "known_error": "We have no test on magnets, and in our tests on 54 other crystals with direct gaps over 1.2 eV, it missed the refractive index measured below the gap by 3% on average."}, "notes": ["The onsets share the error of HSE06's gap. We have no test on such magnets, and in our tests on 44 magnetic insulators of 3d metals HSE06 missed the measured gap by 0.7 eV on average.", "The remaining notes are on the crystal's structure and ground state.", "r²SCAN can choose the wrong magnetic order, or give one to a crystal that really has none."], "caution": "Some of these results are doubtful; see the notes after them.", "structure": {"cell": {"a": 10.976, "b": 6.035, "c": 4.908, "beta": 89.87}, "sites": [["Cs", "2a", 0, 0, 0], ["Rb", "2a", 0.344, 0, 0.5746], ["Au", "2a", 0.6712, 0, 0.2918], ["F", "2a", 0.497, 0, 0.0806], ["F", "2a", 0.8409, 0, 0.5132], ["F", "4b", 0.1006, 0.2684, 0.5169], ["F", "4b", 0.2435, 0.2665, 0.0711]], "relaxed_in": "r²SCAN", "starting_structure": "a calculated one from the Alexandria database"}, "values": {"refractive_index_at_long_wavelengths": 1.67, "electronic_permittivity": 2.8, "refractive_index_at_589_nm": 1.72, "refractive_index_at_589_nm_by_polarisation": {"at 16° from c": 1.66, "along b": 1.69, "at 16° from a": 1.8}, "birefringence_at_long_wavelengths": 0.091, "birefringence_at_589_nm": 0.133, "abbe_number": null, "onset_of_direct_absorption_at_1_per_μm_eV": 2.67, "onset_above_band_gap_eV": 0.04, "onset_of_direct_absorption_at_10_per_μm_eV": 4.67, "direct_absorption_at_589_nm_per_μm": 0, "efficiency_of_an_ideal_solar_cell_0.5_μm_thick_by_direct_absorption_percent": 4.4}, "ground_state": {"method": "r²SCAN", "program": "dft", "energy_above_hull_meV_per_atom": 6, "magnetic_order": "antiferromagnetic"}, "notes_on_the_results": {"notes": ["Every transition is moved up by 1.40 eV, which makes the least direct gap 2.63 eV, as in HSE06. That is also its band gap, to within 0.02 eV.", "The transition across r²SCAN's least direct gap is forbidden or nearly so: its Kane energy 2|p|²/m is under 0.01 eV. No transition at that point up to 3.0 eV higher has a mean Kane energy of 1 eV.", "Some polarisation reaches 1 per μm at 2.66 eV, but from 3.20 to 4.08 eV none does, and only at 4.17 eV do they all. The first polarisation lies nearly perpendicular to the bc plane and the last along b, 90° apart. In between, the strongest absorption falls back to 0.00 per μm, at 3.34 eV.", "Up to 10 eV, the mean ε₂, smoothed by 0.1 eV, has peaks of 5.9 at 4.8 eV, 1.5 at 6.3 eV and 7.2 at 7.2 eV.", "The mean index rises by 0.0536 from 656 to 486 nm, for an Abbe number of 13.4, which doesn't count, since the crystal absorbs at or near those wavelengths.", "Sunlight (AM1.5G) offers 4.8 mA/cm² above the band gap of 2.62 eV, of which a film 500 nm thick on a mirror, with no reflection at its front, absorbs 2.1. With only the radiative loss of a perfect absorber with that gap, a film's efficiency would be 4.4%. That is as uncertain as the absorption near the edge.", "The shift exceeds the gap that it corrects, so the strength of the absorption near the edge is uncertain. Where that absorption is strong, the index is uncertain too, even at long wavelengths. In a magnet one shift for all transitions is crude, and those within an ion's own shell, which colour many such crystals, are missing. If p, d or f levels of Au form a band edge, spin–orbit coupling mixes them, which can brighten a weak or forbidden transition, though not one that parity forbids, and can shrink the spread between polarisations.", "A weaker band lies below the main absorption, and the onset at 1 per μm may be either's.", "The remaining notes are on the crystal's structure and ground state.", "Without a U, the gap in r²SCAN of a compound with moments on an open d shell can be several times too narrow."]}, "run_times": {"this_property": ["HSE06 single point with band energies (18 atoms, 30 k-points, bands at 6 k-points, spin-polarised): 2.4 min on 16 vCPUs (Intel Xeon).", "r²SCAN single point with independent-particle optics (18 atoms, 120 k-points, 144 bands, k·p interpolation between the k-points, spin-polarised): 88 s on 16 vCPUs (Intel Xeon).", "r²SCAN single point with independent-particle optics (18 atoms, 120 k-points, 1 k-point for the optics, 25 empty bands, spin-polarised): 98 s on 16 vCPUs (Intel Xeon).", "Together these used 88 vCPU-minutes."]}}